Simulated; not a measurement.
{"formula": "Mg2Pd4In3", "space_group": "P-3m1", "property": "relaxed structure and formation energy", "method": {"name": "r²SCAN", "program": "dft", "known_error": "On alloys and other crystals with few anions or none in our tests, it missed measured formation enthalpies by 0.05 eV per atom and volumes by 1.5% on average. Its competing phases and elements may have used any of our builds. Put on one zero, their energies agreed within 0.13 meV per atom in nine of ten, but about one magnetic run in fifty ended in another state."}, "notes": ["A learned potential took the relaxation's first steps, and DFT finished it. No distortion of lower symmetry was looked for, except any that an order of spins or orbitals brings, so the crystal may be unstable against one.", "The hull is built from a list of measured and predicted phases of these elements, in the same method. Most of those were relaxed by a learned potential and then loosely by DFT, which in a few left the potential's cell as it was.", "In our tests the cohesive energies of 22 transition metals missed by 0.4 eV per atom on average, and a compound carries its elements' errors in proportion.", "The states at the Fermi level are averaged over about 0.1 eV.", "A label such as Pd1 counts that element's sites, in the structure's order.", "The formation energy is relative to hcp Mg, fcc Pd (ferromagnetic in r²SCAN, unlike the real metal; the moments lower that metal by about 10 meV per Pd atom) and tetragonal In.", "Our list of phases has no other structure of this formula, so none was compared."], "caution": "Some of these results are doubtful; see the notes after them.", "structure": {"cell": {"a": 4.572, "c": 8.676}, "sites": [["Mg", "2d", "1/3", "2/3", 0.2093], ["Pd", "2c", 0, 0, 0.3253], ["Pd", "2d", "1/3", "2/3", 0.8951], ["In", "1a", 0, 0, 0], ["In", "2d", "1/3", "2/3", 0.5815]], "relaxed_in": "r²SCAN", "before_relaxation": {"source": "a calculated one from the Alexandria database", "space_group": "P-3m1", "cell": {"a": 4.615, "c": 8.744}, "sites": [["Mg", "2d", "1/3", "2/3", 0.2094], ["Pd", "2c", 0, 0, 0.3239], ["Pd", "2d", "1/3", "2/3", 0.8953], ["In", "1a", 0, 0, 0], ["In", "2d", "1/3", "2/3", 0.5814]]}}, "values": {"formation_energy_eV_per_atom": -0.59, "energy_above_hull_meV_per_atom": 64, "cohesive_energy_eV_per_atom": 3.59, "band_gap_eV": 0.0, "states_at_fermi_level_per_eV_per_atom": 0.33, "unenhanced_sommerfeld_coefficient_mJ_per_K2_per_mol_of_atoms": 0.79, "density_g_per_cm3": 8.66, "volume_Å3_per_atom": 17.45, "magnetic_order": "none", "dimensions_of_bonding": 3, "is_polar": false, "nearest_neighbours_Å": {"Pd–In": 2.72, "Mg–Pd": 2.73}, "neighbours": {"Mg": "7 Pd (1 at 2.73, 3 at 2.79 and 3 at 2.82 Å) and 7 In (6 at 3.20 and 1 at 3.23 Å)", "Pd1": "4 In (3 at 2.76 and 1 at 2.82 Å), 3 Mg at 2.82 Å and 4 Pd (1 at 3.03 and 3 at 3.26 Å)", "Pd2": "4 In (1 at 2.72 and 3 at 2.79 Å), 4 Mg (1 at 2.73 and 3 at 2.79 Å) and 6 Pd (3 at 3.21 and 3 at 3.26 Å)", "In1": "8 Pd (6 at 2.79 and 2 at 2.82 Å) and 6 Mg at 3.20 Å", "In2": "4 Pd (1 at 2.72 and 3 at 2.76 Å), 3 In at 2.99 Å and 4 Mg (3 at 3.20 and 1 at 3.23 Å)"}, "lowest_mixture_of_other_formulas": [{"formula": "MgPd2In2", "space_group": "P-3m1", "share_of_atoms": 0.556, "formation_energy_eV_per_atom": -0.617, "structure_is_from": "Alexandria"}, {"formula": "MgPd2In", "space_group": "Fm-3m", "share_of_atoms": 0.444, "formation_energy_eV_per_atom": -0.702, "structure_is_from": "the Materials Project"}], "energy_above_that_mixture_meV_per_atom": 64}, "notes_on_the_results": {"notes": ["In a separate calculation of its elastic constants at 0 K, a strain lowered the structure's energy, so it came out mechanically unstable. These values are for it undistorted.", "No lower state came from starting with parallel spins."]}, "run_times": {"relaxation_and_ground_state": ["The learned potential PET-MAD, first guess at the structure, which DFT may not use (9 atoms): 17 s on 4 vCPUs (AMD EPYC).", "r²SCAN single point, 5 runs (9 atoms): from 6 s (243 k-points, light settings) to 17 s (726 k-points) on 4 vCPUs, summing to 47 s.", "r²SCAN relaxation, 2 runs (9 atoms, 4 steps): 6 s (288 k-points) and 10 s (726 k-points) on 16 vCPUs (AMD EPYC).", "r²SCAN single point with band energies (9 atoms, 375 k-points, bands at 178 k-points): 9 s on 16 vCPUs (AMD EPYC).", "Together these used 11 vCPU-minutes."]}}